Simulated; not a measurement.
{"formula": "Sc2GeS4", "space_group": "Pnma", "property": "large polarons", "method": {"name": "r²SCAN, by Fröhlich's model and Feynman's solution of it, from the band masses, the Born charges and the vibrations at Γ", "program": "dft", "known_error": "In our tests on six simple semiconductors and halides, the electrons' coupling lay within 20% of the value that follows from measurements in five (listed by Devreese, arXiv:cond-mat/0004497) and was half of it in CuCl (whose measured phonon we took from memory), and holes, edges of d or f bands and compounds of Pb, Bi or Po weren't tested."}, "notes": ["Masses are in electron masses, at the polar phonons' energy from each band edge, and α is the Fröhlich coupling. The model leaves out short-range forces, which can trap a carrier whatever its α.", "Here k is in the reciprocal vectors of the cell that is given.", "The remaining notes are on the crystal's structure and ground state.", "The gap in r²SCAN is typically 20 to 30% too narrow, by our tests."], "caution": "Some of these results are doubtful; see the notes after them.", "structure": {"cell": {"a": 11.869, "b": 3.719, "c": 13.451}, "sites": [["Sc", "4c", 0.0797, 0.25, 0.1195], ["Sc", "4c", 0.0823, 0.25, 0.5863], ["Ge", "4c", 0.3055, 0.25, 0.329], ["S", "4c", 0.0827, 0.25, 0.9255], ["S", "4c", 0.2884, 0.25, 0.6644], ["S", "4c", 0.3784, 0.25, 0.9667], ["S", "4c", 0.4631, 0.25, 0.2204]], "relaxed_in": "r²SCAN", "starting_structure": "a calculated one from the Alexandria database"}, "values": {"electron_frohlich_coupling": null, "electron_polaron_binding_meV": null, "electron_polaron_mass_m_e": null, "hole_frohlich_coupling": null, "hole_polaron_binding_meV": null, "hole_polaron_mass_m_e": null, "mean_longitudinal_polar_phonon_meV": null}, "ground_state": {"method": "r²SCAN", "program": "dft", "energy_above_hull_meV_per_atom": 78, "magnetic_order": "none"}, "notes_on_the_results": {"notes": ["A polar vibration is so soft that the coupling depends on small errors in the forces. The lowest polar one lies at 29 cm⁻¹, and its kinetic energy is 71% Ge, 14% Sc and 14% S. Adding (2.5 meV)² to the square of each vibration's energy changes the coupling by more than our limit of 8%.", "ε∞ is 8.15 and ε₀ is 46.6, and 1/ε∞ − 1/ε₀, as a mean over directions, is 0.0957. The longitudinal polar modes that screen most lie between 6 and 48 meV. One mean stands for them only roughly. Of all this, only ε∞ counts as a value.", "Electrons, at a point near k = (0.06, 0.46, 0): the conductivity mass is 0.79, and α uses ⟨√m⟩² = 0.80. Summed over the polar modes, α is 2.11, and with a mean phonon of 26 meV the length √(ħ/2mω) is 13.5 Å. The polaron is bound by 57.4 meV, and its mass is 1.2. Another valley at Γ, 0.08 eV further from the gap, is left out. None of these numbers for the electrons counts as a value, since they rest on that soft vibration.", "Holes, at Γ: the conductivity mass is 0.49, and α uses ⟨√m⟩² = 0.54. Summed over the polar modes, α is 1.71, and with a mean phonon of 27 meV the length √(ħ/2mω) is 16.2 Å. The polaron is bound by 46.8 meV, and its mass is 0.72. With the band's anisotropy, the coupling is taken to add to the polaron's mass as α = 1.96 would in a round band. By direction and band, the masses run from about 0.31 to 1.3 or more, so one mass stands for them only roughly. None of these numbers for the holes counts as a value, since they rest on that soft vibration.", "The lowest vibration at Γ, at 17 cm⁻¹, is too near zero to tell whether the crystal would distort.", "With so narrow a calculated gap, ε∞ and a light band's mass can be far off, and the polarons' values with them."]}, "run_times": {"this_property": ["r²SCAN DFPT Γ-point phonons, permittivity and Born charges with their ground state (28 atoms, 40 k-points, further k-points of its own for the field's response): 10 s on one H100 GPU.", "r²SCAN DFPT Γ-point phonons with their ground state (28 atoms, 162 k-points): 6.8 min on 16 vCPUs (Intel Xeon 6975P-C).", "r²SCAN single point with band energies, 2 runs (28 atoms, 20 k-points): 25 s (bands at 56 k-points) and 41 s (bands at 197 k-points) on 16 vCPUs (AMD EPYC).", "r²SCAN single point with band energies, 3 runs (28 atoms, 20 k-points): from 14 s (bands at 1 k-point) to 34 s (bands at 5 k-points) on 4 vCPUs, summing to 65 s.", "Together these used 2.2 vCPU-hours and 10 s of an H100."]}}